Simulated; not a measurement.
{"formula": "SiP2", "space_group": "Pbam", "property": "electric field gradients and quadrupole couplings", "method": {"name": "r²SCAN+rVV10", "program": "dft", "known_error": "In our tests on 74 crystals, 83 quadrupole couplings of various elements lay typically 10% from the measured ones, and within 25% four times in five, though small ones can be far off."}, "notes": ["The gradients are for atoms at rest. Vzz is the tensor's principal value of largest size. A site's number counts its element's sites in the structure's order.", "The remaining notes are on the crystal's structure and ground state.", "The gap in r²SCAN+rVV10 is typically 20 to 30% too narrow, by our tests."], "structure": {"cell": {"a": 9.917, "b": 14.535, "c": 3.439}, "sites": [["Si", "4g", 0.093, 0.1505, 0], ["Si", "4h", 0.1895, 0.7661, 0.5], ["P", "4g", 0.1709, 0.2959, 0], ["P", "4g", 0.2277, 0.5529, 0], ["P", "4h", 0.0422, 0.8849, 0.5], ["P", "4h", 0.1109, 0.6145, 0.5]], "relaxed_in": "r²SCAN+rVV10", "starting_structure": "a calculated one from the Materials Project"}, "values": {"sites": {"Si1": {"Vzz_1e21_V_per_m2": -0.87, "asymmetry": 0.22}, "Si2": {"Vzz_1e21_V_per_m2": 0.35, "asymmetry": 0.33}, "P1": {"Vzz_1e21_V_per_m2": -3.93, "asymmetry": 0.11, "Vzz_axis": "at 51° to its shortest bond (to Si)"}, "P2": {"Vzz_1e21_V_per_m2": -9.39, "asymmetry": 0.34, "Vzz_axis": "at 73° to its shortest bond (to P)"}, "P3": {"Vzz_1e21_V_per_m2": -4.8, "asymmetry": 0.32, "Vzz_axis": "at 61° to its shortest bond (to Si)"}, "P4": {"Vzz_1e21_V_per_m2": -9.07, "asymmetry": 0.26, "Vzz_axis": "at 70° to its shortest bond (to P)"}}}, "ground_state": {"method": "r²SCAN+rVV10", "program": "dft", "energy_above_hull_meV_per_atom": 23, "magnetic_order": "none"}, "notes_on_the_results": {"notes": ["By Löwdin's projections, P2's p orbital along the axis of Vzz holds 1.40 electrons, and the two across it 0.98 each on average; P3's p orbital along the axis of Vzz holds 1.43 electrons, and the two across it 1.10 each on average; P4's p orbital along the axis of Vzz holds 1.41 electrons, and the two across it 0.99 each on average. These counts move charge from anions to cations, so they compare only between sites with like neighbours, and to about 0.03 electron. In our tests such counts followed large changes of a gradient, but not always those of about 10%.", "The remaining notes are on the crystal's structure and ground state.", "The crystal lies 23 meV per atom above another structure of this formula, a measured one (COD 8104412) in space group Pa-3, whose strongest bonds, judged by their lengths, form a three-dimensional network."]}, "run_times": {"this_property": ["r²SCAN+rVV10 single point with electric field gradients (24 atoms, 84 k-points): 8 s on 16 vCPUs (AMD EPYC).", "r²SCAN+rVV10 single point (24 atoms, 84 k-points): 15 s on 16 vCPUs (AMD EPYC).", "Together these used 6.1 vCPU-minutes."]}}